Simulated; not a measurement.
{"formula": "Ta3GaC2", "space_group": "P6_3/mmc", "property": "dilute substitutional solute", "of": {"solute": "P"}, "method": {"name": "r²SCAN supercell, relaxed in a fixed cell and corrected for its strain", "program": "dft", "known_error": "In pure non-magnetic metals, plain r²SCAN missed 22 measured heats of solution by 0.13 eV on average and up to 0.5, 32 changes of volume by 0.6 Å³ and up to 3.8, with transition metals' the worst, and 18 bindings with a vacancy by 0.07 eV and up to 0.2, and all three heats at saturation were 0.3 to 0.7 eV too high; no compound was checked."}, "notes": ["One atom of P took the place of one of Ga or C or Ta in a supercell of 108 atoms that repeats every 9.3 Å, and the atoms were relaxed in the fixed cell. Each of four unlike sites was calculated.", "An element's sites are numbered in the order in which the structure lists them.", "The values leave out spin–orbit coupling."], "structure": {"cell": {"a": 3.095, "c": 18.964}, "sites": [["Ta", "2a", 0, 0, 0], ["Ta", "4f", "1/3", "2/3", 0.1354], ["Ga", "2b", 0, 0, 0.25], ["C", "4f", "1/3", "2/3", 0.5689]], "relaxed_in": "r²SCAN", "starting_structure": "a calculated one, made by putting other elements into a structure from the Materials Project or the Crystallography Open Database and relaxing it with the learned potential PET-OMat"}, "values": {"replaces": "Ga", "heat_of_solution_from_its_element_eV": 0.29, "chemical_potential_of_the_replaced_atom_for_that_heat_from_its_element_eV": -0.29, "heat_of_solution_at_saturation_eV": 1.68, "change_of_volume_Å3_per_solute_atom": -3.2}, "ground_state": {"method": "r²SCAN", "program": "dft", "energy_above_hull_meV_per_atom": 0, "magnetic_order": "none"}, "notes_on_the_results": {"notes": ["Its heat of solution on Ga is 0.29 eV, counted from black P (space group Cmce; measured enthalpies usually start from red P or else from white P, which lies higher). That is for the growth of the host that favours the solute most, with a chemical potential, counted from the element at 0 K, of −0.29 eV for Ga, in equilibrium with solid Ta₄C₃ from our own calculations and solid Ta₂C from the Materials Project. The heat would be 1.27 eV on C, 3.86 eV on Ta2 and 4.88 eV on Ta1, in the growth that favours each. So those differences needn't be site preferences. The P prefers the site of Ga to that of C by 1.13 eV where the host is grown poorest in Ga, the site of Ga to that of C by 0.90 eV where it is poorest in C, and the site of Ga to that of C by 1.17 eV where it is poorest in Ta. At saturation the heat on Ga is 1.68 eV, with chemical potentials, counted from the elements at 0 K, of −1.10 eV for P and 0.00 eV for Ga, in equilibrium with solid Ta₄GaC₃ from our own calculations and solid TaP from the Materials Project. That heat depends on how stable solid Ta₄GaC₃ really is, for which only a predicted structure was used. The higher the heat at saturation, the less dissolves.", "With the P on Ga, relaxing moves the nearest atoms: 6 Ta by 0.10 Å inwards; 6 Ga by 0.10 Å outwards. The P stays on the site, and as nearest neighbours has 6 Ta at 2.72 Å and 6 Ga at 3.19 Å. By the cell's stress and the host's bulk modulus, each atom of P would shrink the crystal by 3.2 Å³, or 24% of a mean atom's volume. This state has no moments, and no run started with one on the solute.", "On C the P would change the volume by +10.1 Å³, and has 6 Ta at 2.32 to 2.41 Å. On Ta2 it would change the volume by +2.5 Å³, ends 0.53 Å off the site, and has 2 C at 1.89 Å. On Ta1 it would change the volume by −1.0 Å³, and has 6 C at 1.87 to 2.48 Å.", "No site between the atoms was calculated. Each cell was relaxed again after the P had been pushed 0.3 Å off its place, so that no symmetry could hold it. That lowered the cell's energy by 0.10 eV for the lone P on Ta2 and 0.16 eV for the lone P on Ta1, and the results above are for those forms. A lower form may still have been missed. Zero-point motion and the entropy of vibrations are left out."]}, "run_times": {"this_property": ["Choice of a supercell: 2 s on 16 vCPUs (AMD EPYC).", "r²SCAN single point, 3 runs (12 atoms, 1,323 k-points): 25 to 34 s each on 4 vCPUs (Intel Xeon), summing to 93 s.", "r²SCAN single point, 12 runs (108 atoms): from 64 s (18 k-points, spin-polarised) to 22 min (147 k-points) on 16 vCPUs, summing to 66 min.", "r²SCAN relaxation in a fixed cell, 14 runs (108 atoms, 18 k-points): from 30 s (4 steps) to 8.5 min (6 steps) on 16 vCPUs, summing to 38 min.", "Together these used 28 vCPU-hours.", "Its runs, timed or not, include those on the perfect crystal, but not any shared ones behind its elements' energies and its competing phases."]}}